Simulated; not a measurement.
{"formula": "GeAtBr", "space_group": "P3m1", "property": "spin–orbit splittings at the band edges", "method": {"name": "r²SCAN with spin–orbit coupling", "program": "dft", "known_error": "In our tests on 11 semiconductors with no atom heavier than tellurium, r²SCAN's split-off energies were typically 5% under the measured ones (in Carrier and Wei, arXiv:cond-mat/0403409), while its gaps are usually too narrow, and its spin splittings have had only one test against measurement (Sakano et al., arXiv:1205.3005)."}, "notes": ["The bands, and so the gap, were made self-consistent with spin–orbit coupling, with no atom moved.", "Coordinates of k are in the reciprocal axes of the conventional cell.", "The remaining notes are on the crystal's structure and ground state.", "Nearly all the compounds of At from which the hull is built are copies of like elements' compounds, so a missing competing phase is likelier than usual.", "Spin–orbit coupling, left out unless a result names it, is strong in At. In our r²SCAN tests it raised four astatides' formation energies by 0.2 eV per At atom, lowered KAtF₄'s by as much, and narrowed the astatides' gaps by up to 0.9 eV.", "The gap in r²SCAN+rVV10 is typically 20 to 30% too narrow, by our tests.", "With spin–orbit coupling a gap in r²SCAN+rVV10 is usually too narrow, so it needn't be nearer the real one than the gap without."], "structure": {"cell": {"a": 4.174, "c": 6.608}, "sites": [["Ge", "1a", 0, 0, 0], ["At", "1b", "1/3", "2/3", 0.2812], ["Br", "1c", "2/3", "1/3", 0.7665]], "relaxed_in": "r²SCAN+rVV10", "starting_structure": "a guess, made by putting other elements into another crystal's structure, with its cell estimated from like compounds, by learned potentials and a fit to DFT's volumes"}, "values": {"r²SCAN_gap_without_the_coupling_eV": 2.0, "r²SCAN_gap_with_the_coupling_eV": 1.51, "valence_top_at": "near k = (0.03, 0.03, 0.5)", "conduction_bottom_at": "near k = (0.02, 0, 0.5)", "valence_spin_splitting_meV": 100, "conduction_spin_splitting_meV": 61, "conduction_spin_splitting_coefficient_α_eV_Å": 1.2}, "ground_state": {"method": "r²SCAN+rVV10", "program": "dft", "energy_above_hull_meV_per_atom": 15, "magnetic_order": "none"}, "notes_on_the_results": {"notes": ["Without the coupling, neither edge is a threefold level that lies clear of the other bands, so no split-off energy is given.", "Spins at the valence edge: the band's two branches lie 100 meV apart. The edge lies 0.094 Å⁻¹ from A, where time reversal makes them meet, and 56 meV higher than the band there. The mean of the two branches is higher at the edge too, and without the coupling the edge already lies 0.14 Å⁻¹ from A. So it has been moved by something besides the splitting, and no linear coefficient describes it. Close to A the band's branches part by 2αk, with α of 1.04 eV Å across [0 0 1] and next to nothing along it, which doesn't count as the edge's.", "Spins at the conduction edge: the band's two branches lie 61 meV apart. The edge lies 0.025 Å⁻¹ from A, where time reversal makes them meet, and 15 meV lower than the band there. Near A they part by 2αk, with a linear coefficient α of 1.21 eV Å across [0 0 1] and next to nothing along it. The spins circle round the point at right angles to k, in Rashba's pattern. Their component along any one axis makes up at most 50% of their squared length, with each direction of k weighted by its splitting squared. Rashba's pattern makes up 100% of the spins' squared length, with the same weights."]}, "run_times": {"this_property": ["r²SCAN single point, 2 runs (3 atoms): 3 s (144 k-points) and 6 s (450 k-points) on 4 vCPUs (AMD EPYC).", "r²SCAN single point with band energies, 5 runs (3 atoms, 144 k-points): from 4 s (bands at 15 k-points) to 9 s (bands at 104 k-points) on 4 vCPUs (AMD EPYC), summing to 31 s.", "r²SCAN+SOC single point with band energies (3 atoms, 144 k-points, with a search for the band edges over many further k-points): 57 s on 4 vCPUs (AMD EPYC).", "Together these used 6.5 vCPU-minutes."]}}